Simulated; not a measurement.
{"formula": "Sc5ZrIr4", "space_group": "P4/mmm", "property": "plasma frequency and Fermi velocity", "method": {"name": "r²SCAN", "program": "The DFT code and BoltzTraP2 26.3.1", "known_error": "In our tests on 28 metals, its plasma frequencies missed the measured ones by 13% in the median and were mostly too high, most of all in the magnets Fe and FeSn, at 1.7 and 2.6 times the measured."}, "notes": ["BoltzTraP2 interpolated the bands from 1936 irreducible k-points. The sums over the Fermi surface are at 300 K, without spin–orbit coupling. The plasma frequency is Drude's, unscreened. All electrons are taken to have one mean free path λ, which isn't calculated. Correlations that make electrons heavier are left out."], "structure": {"cell": {"a": 3.197, "c": 17.599}, "sites": [["Sc", "1a", 0, 0, 0], ["Sc", "2g", 0, 0, 0.1846], ["Sc", "2g", 0, 0, 0.3683], ["Zr", "1d", 0.5, 0.5, 0.5], ["Ir", "2h", 0.5, 0.5, 0.0924], ["Ir", "2h", 0.5, 0.5, 0.2776]], "relaxed_in": "r²SCAN", "starting_structure": "a calculated one from the Alexandria database"}, "values": {"plasma_frequency_eV": 3.36, "rms_fermi_velocity_1e5_m_per_s": 3.78, "resistivity_times_mean_free_path_1e-16_ohm_m2": 19.0, "lowest_plasma_frequency_eV": 2.28, "highest_plasma_frequency_eV": 3.78, "resistivity_times_mean_free_path_along_best_axis_1e-16_ohm_m2": 15.4, "resistivity_times_mean_free_path_along_worst_axis_1e-16_ohm_m2": 36.3}, "ground_state": {"method": "r²SCAN", "program": "dft", "energy_above_hull_meV_per_atom": 68, "magnetic_order": "none"}, "notes_on_the_results": {"notes": ["The plasma frequency is 3.78 eV in the ab plane and 2.28 along c, with a root mean square of 3.36. On their own k-mesh, these sums have 0.54 states per eV and atom at the Fermi level.", "The resistivity times λ is 15.4 × 10⁻¹⁶ Ω m² in the ab plane and 36.3 along c, with a harmonic mean of 19.0."]}, "run_times": {"this_property": ["r²SCAN single point with band energies (10 atoms, 288 k-points, bands at 57 k-points): 20 s on 4 vCPUs (AMD EPYC).", "r²SCAN single point with band energies, 9 runs (10 atoms, 288 k-points): from 11 s (bands at 135 k-points) to 30 s (bands at 968 k-points) on 16 vCPUs (AMD EPYC), summing to 3.1 min.", "BoltzTraP2, band interpolation and Boltzmann transport, 5 runs (10 atoms): from 7 s (9 bands, 135 irreducible k-points) to 43 s (11 bands, 1,936 irreducible k-points) on 4 vCPUs (AMD EPYC), summing to 83 s.", "Together these used 57 vCPU-minutes."]}}